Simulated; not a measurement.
{"formula": "KSi2N3", "space_group": "Cmc2_1", "property": "spin–orbit splittings at the band edges", "method": {"name": "r²SCAN with spin–orbit coupling", "program": "dft", "known_error": "In our tests on 11 semiconductors with no atom heavier than tellurium, r²SCAN's split-off energies were typically 5% under the measured ones (in Carrier and Wei, arXiv:cond-mat/0403409), while its gaps are usually too narrow, and its spin splittings have had only one test against measurement (Sakano et al., arXiv:1205.3005)."}, "notes": ["The bands, and so the gap, were made self-consistent with spin–orbit coupling, with no atom moved.", "Coordinates of k are in the reciprocal axes of the conventional cell.", "The remaining notes are on the crystal's structure and ground state.", "The gap in r²SCAN is typically 20 to 30% too narrow, by our tests."], "caution": "The crystal's structure or ground state is in some doubt; see the notes after the results.", "values": {"r²SCAN_gap_without_the_coupling_eV": 4.28, "r²SCAN_gap_with_the_coupling_eV": 4.27, "valence_top_at": "Γ", "conduction_bottom_at": "near k = (1, 0.31, 0)", "valence_spin_splitting_meV": 0, "valence_spin_splitting_coefficient_α_eV_Å": "under 0.05", "conduction_spin_splitting_meV": 13}, "structure": {"cell": {"a": 9.486, "b": 5.659, "c": 5.002}, "sites": [["K", "4a", 0, 0.148, 0], ["Si", "8b", 0.1745, 0.3592, 0.4929], ["N", "4a", 0, 0.3289, 0.5055], ["N", "8b", 0.2385, 0.3811, 0.1578]], "relaxed_in": "r²SCAN", "starting_structure": "a calculated one from the Materials Project"}, "ground_state": {"method": "r²SCAN", "program": "dft", "energy_above_hull_meV_per_atom": 21, "magnetic_order": "none"}, "notes_on_the_results": {"notes": ["Without the coupling, neither edge is a threefold level that lies clear of the other bands, so no split-off energy is given.", "Spins at the valence edge: the band's two branches lie within 1 meV of each other. Near Γ they have no splitting that is linear in k, or one with a coefficient under 0.05 eV Å. The fit gives about 0.007, which is too small to be resolved here.", "Spins at the conduction edge: the band's two branches lie 13 meV apart, with their spins along [1 0 0]. The edge is a valley away from the k-points at which time reversal makes them meet, so it has no linear coefficient.", "The remaining notes are on the crystal's structure and ground state.", "The crystal lies 21 meV per atom above another structure of this formula, one built by analogy with a form of KSi₂P₃, in space group C2/c."]}, "run_times": {"this_property": ["r²SCAN+SOC single point with band energies (12 atoms, 72 k-points, with a search for the band edges over many further k-points): 21 s on 16 vCPUs (Intel Xeon)."]}}